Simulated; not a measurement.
{"formula": "Pd5Au6Zn", "space_group": "Immm", "property": "Mössbauer parameters", "of": {"nucleus": "197Au"}, "method": {"name": "r²SCAN", "program": "dft", "known_error": "Those of linear gold(I) were 11 to 38% too small, and those of square-planar gold(III) up to 1.9 mm/s off, most of all where the measured one is near zero."}, "notes": ["Spin–orbit coupling is left out, which can move the gradients at and beside Au. In our tests it moved some heavy elements' by next to nothing, and Bi's in Bi₂Se₃ by over half."], "values": {"sites": {"Au1": {"isomer_shift_mm_per_s": null, "quadrupole_splitting_mm_per_s": 0.67, "Vzz_1e21_V_per_m2": 5.74, "asymmetry": 0.77, "Vzz_axis": "along a"}, "Au2": {"isomer_shift_mm_per_s": null, "quadrupole_splitting_mm_per_s": 0.66, "Vzz_1e21_V_per_m2": 6.25, "asymmetry": 0.1, "Vzz_axis": "along its bonds to Pd and Zn"}}}, "structure": {"cell": {"a": 4.04, "b": 7.903, "c": 12.078}, "sites": [["Pd", "2a", 0, 0, 0], ["Pd", "4i", 0, 0, 0.3423], ["Pd", "4j", 0.5, 0, 0.1698], ["Au", "4h", 0, 0.2543, 0.5], ["Au", "8l", 0, 0.2491, 0.1666], ["Zn", "2d", 0.5, 0, 0.5]], "relaxed_in": "r²SCAN", "starting_structure": "a calculated one from the Alexandria database"}, "ground_state": {"method": "r²SCAN", "program": "dft", "energy_above_hull_meV_per_atom": 29, "magnetic_order": "none"}, "notes_on_the_results": {"notes": ["The parameters are for atoms at rest. Velocities are for the γ ray of 77.3 keV. The splitting has the sign of eQVzz, for the ground level's tabulated quadrupole moment Q of +547 mb (Stone, IAEA, INDC(NDS)-0833, 2021). A site's number counts its element's sites in the structure's order.", "At Au1 the isomer shift comes out as +0.60 mm/s.", "At Au2 the isomer shift comes out as +0.48 mm/s.", "By Löwdin's projections in the DFT code, Au1's d orbitals hold 9.74 electrons, and dxy + dx²−y² − (dxz + dyz)/2 − dz² is 0.00, with z along the axis of Vzz; Au2's d orbitals hold 9.74 electrons, and dxy + dx²−y² − (dxz + dyz)/2 − dz² is 0.00, with z along the axis of Vzz. These counts move charge from anions to cations, so they compare only between sites with like neighbours, and to about 0.03 electron. A positive imbalance makes Vzz more positive, but uneven p orbitals, which aren't counted, often outweigh it.", "The isomer shift is against a source in Pt, from the density at the nucleus by a straight line that is fitted to the measured shifts of 12 sites. It misses those by nearly a fifth of their range, so the shift isn't given as a value."]}, "run_times": {"this_property": ["r²SCAN single point with electric field gradients (12 atoms, 1,080 k-points): 1.9 min on 4 vCPUs (Intel Xeon).", "r²SCAN single point with electric field gradients on a coarser k-mesh as a check (12 atoms, 432 k-points): 32 s on 4 vCPUs (Intel Xeon).", "r²SCAN single point (12 atoms, 432 k-points): 68 s on 4 vCPUs (Intel Xeon).", "Together these used 14 vCPU-minutes."]}}